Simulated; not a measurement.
{"formula": "Co2Ta2O7", "space_group": "C2/m", "property": "electric field gradients and quadrupole couplings", "method": {"name": "r²SCAN+U (U = 2.3 eV on Co)", "program": "dft", "known_error": "In our tests on 74 crystals, none a known magnet or with a U, 83 quadrupole couplings lay typically 10% from the measured ones, but small ones can be far off, and in four salts with nearly degenerate d orbitals Fe's Mössbauer splittings were mostly 1.6 to 3 times too large."}, "notes": ["The gradients are for atoms at rest. Vzz is the tensor's principal value of largest size. A coupling is the size of eQVzz/h, for the isotope's tabulated quadrupole moment Q (Stone, IAEA, INDC(NDS)-0833, 2021). A site's number counts its element's sites in the structure's order.", "Spin–orbit coupling is left out, which can move the gradients at and beside Ta. In our tests it moved some heavy elements' by next to nothing, and Bi's in Bi₂Se₃ by over half.", "The gradients are those of the magnetic state, whose order, uneven filling of the orbitals or slight distortion can give a site a gradient or an asymmetry that the structure's symmetry forbids. Where it makes a site's atoms differ, the largest is given. An NQR line leaves out the hyperfine field of that order, which would split it.", "The remaining notes are on the crystal's structure and ground state.", "In our tests on oxides, the gap in r²SCAN with a U missed measured ones by 0.5 eV on average, and was about as often too wide as too narrow.", "r²SCAN+U can choose the wrong magnetic order, or give one to a crystal that really has none."], "caution": "Some of these results are doubtful; see the notes after them.", "values": {"sites": {"Co": {"Vzz_1e21_V_per_m2": 5.43, "asymmetry": 0.23, "Vzz_axis": "at 40° to its shortest bond (to O)", "isotope": "59Co", "quadrupole_coupling_size_MHz": 55.2, "highest_NQR_line_MHz": 11.8}, "Ta": {"Vzz_1e21_V_per_m2": 4.41, "asymmetry": 0.32, "isotope": "181Ta", "quadrupole_coupling_size_MHz": 338, "highest_NQR_line_MHz": 71.6}, "O1": {"Vzz_1e21_V_per_m2": -1.6, "asymmetry": 0.62, "isotope": "17O", "quadrupole_coupling_size_MHz": 0.988, "highest_NQR_line_MHz": 0.279}, "O2": {"Vzz_1e21_V_per_m2": 2.39, "asymmetry": 0.27, "isotope": "17O", "quadrupole_coupling_size_MHz": 1.48, "highest_NQR_line_MHz": 0.438}, "O3": {"Vzz_1e21_V_per_m2": 2.55, "asymmetry": 0.83, "isotope": "17O", "quadrupole_coupling_size_MHz": 1.58, "highest_NQR_line_MHz": 0.428}}}, "structure": {"cell": {"a": 6.596, "b": 8.561, "c": 5.31, "beta": 100.41}, "sites": [["Co", "4g", 0, 0.3097, 0], ["Ta", "4i", 0.2579, 0, 0.3972], ["O", "2c", 0, 0, 0.5], ["O", "4i", 0.4403, 0, 0.7265], ["O", "8j", 0.2265, 0.1825, 0.2106]], "relaxed_in": "r²SCAN+U (U = 2.3 eV on Co)", "starting_structure": "a guess, made by putting other elements into a known structure and scaling its cell"}, "ground_state": {"method": "r²SCAN+U", "program": "dft", "energy_above_hull_meV_per_atom": 107, "magnetic_order": "antiferromagnetic"}, "notes_on_the_results": {"notes": ["By Löwdin's projections, Co's d orbitals hold 7.20 electrons, and dxy + dx²−y² − (dxz + dyz)/2 − dz² is +0.31, with z along the axis of Vzz. These counts move charge from anions to cations, so they compare only between sites with like neighbours, and to about 0.03 electron. A positive imbalance makes Vzz more positive, but uneven p orbitals, which aren't counted, often outweigh it.", "Where the asymmetry is near 1, Vzz's sign and axis say little.", "The remaining notes are on the crystal's structure and ground state.", "The electrons with a U may settle in several states, and this is the lowest that a search found in this cell."]}, "run_times": {"this_property": ["r²SCAN+U single point with electric field gradients (22 atoms, 144 k-points, spin-polarised): 27 s on 16 vCPUs (AMD EPYC).", "r²SCAN+U single point (22 atoms, 144 k-points, spin-polarised): 31 s on 16 vCPUs (AMD EPYC).", "Together these used 15 vCPU-minutes."]}}